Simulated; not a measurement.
{"formula": "EuSe", "space_group": "Fm-3m", "property": "the optical frequencies, with the atoms that move in each", "method": {"name": "lattice dynamics at Γ, starting from the crystal as relaxed in optB88-vdW", "program": "VASP 6.6.1", "run_in": "optB88-vdW", "as_run": ["VASP calculated the vibrations at Γ from displacements in optB88-vdW, for the relaxed crystal, in its magnetic order."], "in_general": "The harmonic frequencies at the zone centre of the primitive cell are calculated in the ground state's own method and magnetic order, for a metal or an insulator. They leave out the longitudinal shift, anharmonicity and the rest of the zone, so they can't show that a crystal is stable. Against 15 or more crystals' measurements, r²SCAN's and HSE06's highest frequency was typically 2 or 3% off, more if soft. Our DFT code gives the force constants, or VASP the forces on displaced atoms, from which our own scripts take them. The scripts impose the crystal's symmetry and the acoustic sum rule, and find the modes.", "caveats": ["The ground state's runs didn't search the filling of the open d or f shell, so a state of lower energy, perhaps with a gap, may have been missed."]}, "notes": ["VASP calculated the vibrations at Γ from displacements in optB88-vdW, for the relaxed crystal, in its magnetic order."], "structure": {"cell": {"a": 6.085}, "sites": [["Eu", "4a", 0, 0, 0], ["Se", "4b", 0.5, 0.5, 0.5]], "relaxed_in": "optB88-vdW", "starting_structure": "a measured one from the Crystallography Open Database"}, "values": {"lowest_optical_vibration_at_Γ_in_cm⁻¹": 140, "highest_vibration_at_Γ_without_the_longitudinal_shift_in_cm⁻¹": 140}, "notes_on_the_results": {"notes": ["Optical vibrations at Γ in cm⁻¹: 140 (×3). Its kinetic energy is 66% Se and 34% Eu.", "Each element's frequency in cm⁻¹, if one of its atoms moved in every primitive cell, all in step, with the other atoms held, as a root mean square over sites and directions: Eu 82 and Se 113. The root mean square of all the frequencies at Γ, with the three acoustic ones as zero, is 99 cm⁻¹."]}, "run_times": {"this_calculation": ["VASP, optB88-vdW forces in one displaced cell for Γ phonons, 2 runs (2 atoms, 15×15×15 k-mesh, spin-polarised): 3.6 to 3.9 min each on 16 vCPUs (AMD EPYC)."]}}